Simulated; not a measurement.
{"formula": "NaTcMnAs2", "space_group": "I-4m2", "property": "relaxed structure and formation energy", "method": {"name": "r²SCAN", "program": "dft", "known_error": "On magnetic metals in our tests, it missed measured formation enthalpies by 0.08 eV per atom and volumes by 2% on average. Its competing phases and elements may have used any of our builds. Put on one zero, their energies agreed within 0.13 meV per atom in nine of ten, but about one magnetic run in fifty ended in another state."}, "notes": ["A learned potential took the relaxation's first steps, and DFT finished it. No distortion of lower symmetry was looked for, except any that an order of spins or orbitals brings, so the crystal may be unstable against one.", "The hull is built from a list of measured and predicted phases of these elements, in the same method. Most of those were relaxed by a learned potential and then loosely by DFT, which in a few left the potential's cell as it was.", "In our tests the cohesive energies of 22 transition metals missed by 0.4 eV per atom on average, and a compound carries its elements' errors in proportion.", "The density takes Tc's mass number as 98.", "The states at the Fermi level are averaged over about 0.1 eV.", "Our list of phases has no other structure of this formula, so none was compared.", "Technetium has no stable isotope, so this crystal is radioactive.", "r²SCAN can give a metal moments that are too large, or that the real one lacks, and can choose the wrong order."], "caution": "Some of these results are doubtful; see the notes after them.", "structure": {"cell": {"a": 3.938, "c": 12.502}, "sites": [["Na", "2a", 0, 0, 0], ["Tc", "2c", 0, 0.5, 0.25], ["Mn", "2d", 0, 0.5, 0.75], ["As", "4e", 0, 0, 0.3684]], "relaxed_in": "r²SCAN", "before_relaxation": {"source": "a calculated one from the Alexandria database", "space_group": "I-4m2", "cell": {"a": 3.962, "c": 12.245}, "sites": [["Na", "2a", 0, 0, 0], ["Tc", "2c", 0, 0.5, 0.25], ["Mn", "2d", 0, 0.5, 0.75], ["As", "4e", 0, 0, 0.3704]]}}, "values": {"formation_energy_eV_per_atom": -0.402, "energy_above_hull_meV_per_atom": 122, "cohesive_energy_eV_per_atom": 3.66, "band_gap_eV": 0.0, "states_at_fermi_level_per_eV_per_atom": 0.38, "unenhanced_sommerfeld_coefficient_mJ_per_K2_per_mol_of_atoms": 0.89, "density_g_per_cm3": 5.58, "volume_Å3_per_atom": 19.39, "magnetic_order": "ferromagnetic", "kind_of_order_is_decided_in_this_method": false, "net_moment_μB_per_formula_unit": 3.32, "dimensions_of_bonding": 3, "is_polar": false, "nearest_neighbours_Å": {"Mn–As": 2.46, "Tc–As": 2.46, "Na–As": 3.23}, "neighbours": {"Na": "8 As at 3.23 Å [NaAs₈ cube]", "Tc": "4 As at 2.46 Å and 4 Mn at 2.78 Å [TcAs₄ tetrahedron]", "Mn": "4 As at 2.46 Å and 4 Tc at 2.78 Å [MnAs₄ tetrahedron]", "As": "2 Tc at 2.46 Å, 2 Mn at 2.46 Å and 4 Na at 3.23 Å"}, "shortest_distances_of_other_pairs_Å": {"Na–Tc": 3.69, "Na–Mn": 3.69, "Na–Na": 3.94, "Tc–Tc": 3.94, "Mn–Mn": 3.94}, "lowest_mixture_of_other_formulas": [{"formula": "NaMnAs", "space_group": "P4/nmm", "share_of_atoms": 0.6, "formation_energy_eV_per_atom": -0.683, "structure_is_from": "the Materials Project"}, {"formula": "Tc3As4", "space_group": "C2/m", "share_of_atoms": 0.35, "formation_energy_eV_per_atom": -0.327, "structure_is_from": "our own calculations"}, {"formula": "Tc", "share_of_atoms": 0.05}], "energy_above_that_mixture_meV_per_atom": 122}, "notes_on_the_results": {"notes": ["Through its 8 As, Na shares faces with 4 Na, edges with 4 Na, 4 Tc and 4 Mn, and corners with 8 Tc and 8 Mn. Through its 4 As, Tc shares edges with 4 Na and 4 Mn, and corners with 8 Na and 4 Tc (Tc–As–Tc 106°). Through its 4 As, Mn shares edges with 4 Na and 4 Tc, and corners with 8 Na and 4 Mn (Mn–As–Mn 106°).", "The formation energy is relative to bcc Na, hcp Tc, antiferromagnetic δ-Mn (lower in r²SCAN than its usual form) and black As (not its usual form).", "The magnetic order is undecided, since the lowest states are too close to rank with confidence."]}, "run_times": {"relaxation_and_ground_state": ["The learned potential PET-OMat, first guess at the structure, which DFT may not use (5 atoms): 9 s on 4 vCPUs (AMD EPYC).", "r²SCAN single point, 7 runs (spin-polarised): from 10 s (5 atoms, 392 k-points, light settings) to 22 s (5 atoms, 972 k-points) on 4 vCPUs (Intel Xeon), summing to 1.8 min.", "r²SCAN single point, 3 runs (spin-polarised): from 14 s (10 atoms, 486 k-points) to 90 s (20 atoms, 144 k-points, light settings) on 16 vCPUs (Intel Xeon), summing to 2.2 min.", "r²SCAN relaxation (5 atoms, 400 k-points, spin-polarised, 5 steps): 20 s on 4 vCPUs (Intel Xeon).", "r²SCAN relaxation (10 atoms, 486 k-points, spin-polarised, 5 steps): 25 s on 16 vCPUs (Intel Xeon).", "r²SCAN single point with band energies (5 atoms, 972 k-points, bands at 210 k-points, spin-polarised): 25 s on 16 vCPUs (Intel Xeon).", "Together these used 57 vCPU-minutes."]}}